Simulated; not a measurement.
{"formula": "TaMo3", "space_group": "Cmmm", "property": "Bader charges", "method": {"name": "r²SCAN, with Bader's analysis of the density", "program": "our DFT code", "known_error": "In our tests on over 100 crystals, our DFT code's and VASP's mean charges of an element differed by 0.01 e in the median, and by about 0.3 e at most, in perchlorates, where our DFT code's match a calculation with all the electrons."}, "notes": ["Sites are numbered by element in the order of the structure's list, and are given only where an element's atoms differ by 0.05 e or more.", "A Bader charge is not an oxidation state: in a salt it's usually smaller, and in an alloy it also counts how the atoms share the space.", "Our own script averages the atoms' charges, and gives any maximum of the density on a bond between two like atoms of a non-metal or metalloid to those atoms.", "Electrons between the atoms, as in an electride, count as an atom's unless the density has a maximum there.", "The values leave out spin–orbit coupling."], "values": {"mean_charges_e": {"Ta": 0.6, "Mo": -0.2}, "charges_of_unlike_sites_e": {"Mo1": -0.29, "Mo2": -0.29, "Mo3": -0.02}, "mean_basin_volumes_Å3": {"Ta": 15.1, "Mo": 16.5}}, "structure": {"cell": {"a": 6.369, "b": 12.732, "c": 3.184}, "sites": [["Ta", "4i", 0, 0.125, 0], ["Mo", "4f", 0.25, 0.25, 0.5], ["Mo", "4h", 0.2565, 0, 0.5], ["Mo", "4i", 0, 0.375, 0]], "relaxed_in": "r²SCAN", "starting_structure": "a calculated one from the Alexandria database"}, "ground_state": {"method": "r²SCAN", "program": "our DFT code", "energy_above_hull_meV_per_atom": 11, "magnetic_order": "none"}, "notes_on_the_results": {"notes": ["The remaining notes are on the crystal's structure and ground state.", "Another structure of this formula, one from Alexandria in space group Imma, lies 9 meV per atom below the crystal."]}, "run_times": {"this_property": ["Our DFT code, r²SCAN single point with Bader charges (8 atoms, 640 k-points): 56 s on 4 vCPUs (Intel Xeon)."]}}